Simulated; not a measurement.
{"formula": "KBiGeS4", "space_group": "P2_1/c", "property": "refractive index and optical absorption", "method": {"name": "r²SCAN+rVV10 by independent particles, moved to HSE06's gap, without excitons, local fields, phonons or spin–orbit coupling", "program": "dft", "known_error": "In our tests on 54 crystals with direct gaps over 1.2 eV, it missed the refractive index measured below the gap by 3% on average, while Abbe numbers were about a quarter too high, and absorption near the edge was often only half the measured."}, "notes": ["If p, d or f levels of Bi form a band edge, spin–orbit coupling mixes them, which can brighten a weak or forbidden transition, though not one that parity forbids, and can shrink the spread between polarisations.", "The onsets share the error of HSE06's gap. In our tests on 56 compounds of Tl, Pb or Bi, HSE06 without spin–orbit coupling missed the measured gap by 0.5 eV on average, and was usually too wide.", "Coordinates of k are in the reciprocal axes of the conventional cell.", "The remaining notes are on the crystal's structure and ground state.", "Without spin–orbit coupling, the gap in r²SCAN+rVV10 of a compound of Pb, Bi or Po can be far wider than the real one, as it is in PbTe and Bi₂Te₃.", "With spin–orbit coupling a gap in r²SCAN+rVV10 is usually too narrow, so it needn't be nearer the real one than the gap without."], "caution": "Some of these results are doubtful; see the notes after them.", "structure": {"cell": {"a": 6.587, "b": 6.751, "c": 17.085, "beta": 107.78}, "sites": [["K", "4e", 0.2266, 0.2486, 0.4655], ["Bi", "4e", 0.2627, 0.2012, 0.2184], ["Ge", "4e", 0.2906, 0.7335, 0.8448], ["S", "4e", 0.08, 0.7487, 0.4226], ["S", "4e", 0.0873, 0.6775, 0.7156], ["S", "4e", 0.4788, 0.5108, 0.1303], ["S", "4e", 0.5043, 0.0011, 0.1394]], "relaxed_in": "r²SCAN+rVV10", "starting_structure": "a measured one from the Crystallography Open Database"}, "values": {"refractive_index_at_long_wavelengths": 2.52, "electronic_permittivity": 6.34, "refractive_index_at_589_nm": 2.72, "refractive_index_at_589_nm_by_polarisation": {"nearly perpendicular to the ab plane": 2.59, "along b": 2.75, "at 8° from a": 2.8}, "birefringence_at_long_wavelengths": 0.15, "birefringence_at_589_nm": 0.208, "abbe_number": null, "onset_of_direct_absorption_at_1_per_μm_eV": 2.9, "onset_above_band_gap_eV": 0.33, "onset_of_direct_absorption_at_10_per_μm_eV": 3.41, "direct_absorption_at_589_nm_per_μm": 0, "efficiency_of_an_ideal_solar_cell_0.5_μm_thick_by_direct_absorption_percent": 5.9}, "ground_state": {"method": "r²SCAN+rVV10", "program": "dft", "energy_above_hull_meV_per_atom": 0, "magnetic_order": "none"}, "notes_on_the_results": {"notes": ["Every transition is moved up by 0.51 eV, which makes the least direct gap 2.70 eV, as in HSE06. The band gap in HSE06 is 2.58 eV, and without phonons nothing is absorbed between the two.", "The transition across r²SCAN+rVV10's least direct gap, at the zone-boundary point k = (0.5, 0, 0), is weak: its Kane energy 2|p|²/m is 0.25 eV, as a mean over polarisations. That is summed over the 2 transitions within about 0.03 eV of the lowest. The first transition at that point whose mean Kane energy is 1 eV or more lies 0.99 eV higher.", "Some polarisation reaches 1 per μm at 2.74 eV, and at 3.29 eV all of them do, a spread of 0.55 eV. The first polarisation lies along b and the last at 40° from c, 90° apart.", "Up to 10 eV, the mean ε₂, smoothed, has a peak of 11 at 4.4 eV.", "The mean index rises by 0.1864 from 656 to 486 nm, for an Abbe number of 9.2, which doesn't count, since the crystal absorbs at or near those wavelengths.", "Sunlight (AM1.5G) offers 5.3 mA/cm² above the band gap of 2.58 eV, of which a film 500 nm thick on a mirror, with no reflection at its front, absorbs 2.9 by direct transitions. With only the radiative loss of a perfect absorber with that gap, a film's efficiency would be 5.9%.", "Spin–orbit coupling, which is left out, narrows the least direct gap by 0.40 eV, and may move the onsets by as much. A solar cell's efficiency could be far from this one."]}, "run_times": {"this_property": ["HSE06 single point with band energies (28 atoms, 18 k-points, bands at 7 k-points): 60 s on 32 vCPUs (AMD EPYC).", "r²SCAN+rVV10 single point with independent-particle optics, 2 runs (28 atoms, 30 k-points): 29 s (1 k-point for the optics, 49 empty bands) and 6.5 min (131 empty bands) on 16 vCPUs (AMD EPYC).", "Together these used 2.4 vCPU-hours."]}}